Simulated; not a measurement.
{"formula": "AgCrMo2O8", "space_group": "P-3m1", "property": "electric field gradients and quadrupole couplings", "method": {"name": "r²SCAN+U (U = 1 eV on Cr and 2.7 eV on Mo)", "program": "dft", "known_error": "In our tests on 74 crystals, none a known magnet or with a U, 83 quadrupole couplings lay typically 10% from the measured ones, but small ones can be far off, and in four salts with nearly degenerate d orbitals Fe's Mössbauer splittings were mostly 1.6 to 3 times too large."}, "notes": ["The gradients are for atoms at rest. Vzz is the tensor's principal value of largest size. A coupling is the size of eQVzz/h, for the isotope's tabulated quadrupole moment Q (Stone, IAEA, INDC(NDS)-0833, 2021). A site's number counts its element's sites in the structure's order.", "The gradients are those of the magnetic state, whose order, uneven filling of the orbitals or slight distortion can give a site a gradient or an asymmetry that the structure's symmetry forbids. Where it makes a site's atoms differ, the largest is given. An NQR line leaves out the hyperfine field of that order, which would split it.", "The remaining notes are on the crystal's structure and ground state.", "In our tests on oxides, the gap in r²SCAN with a U missed measured ones by 0.5 eV on average, and was about as often too wide as too narrow.", "r²SCAN+U can choose the wrong magnetic order, or give one to a crystal that really has none."], "values": {"sites": {"Ag": {"Vzz_1e21_V_per_m2": -6.59, "asymmetry": 0.0}, "Cr": {"Vzz_1e21_V_per_m2": -0.23, "asymmetry": 0.24, "isotope": "53Cr", "quadrupole_coupling_size_MHz": 0.841, "highest_NQR_line_MHz": 0.424}, "Mo": {"Vzz_1e21_V_per_m2": 1.34, "asymmetry": 0.03, "isotope": "95Mo", "quadrupole_coupling_size_MHz": 0.715, "highest_NQR_line_MHz": 0.214}, "O1": {"Vzz_1e21_V_per_m2": 1.17, "asymmetry": 0.01, "Vzz_axis": "along c (towards a neighbouring Mo)", "isotope": "17O", "quadrupole_coupling_size_MHz": 0.726, "highest_NQR_line_MHz": 0.218}, "O2": {"Vzz_1e21_V_per_m2": 4.49, "asymmetry": 0.1, "Vzz_axis": "along its bonds to Cr and Mo", "isotope": "17O", "quadrupole_coupling_size_MHz": 2.78, "highest_NQR_line_MHz": 0.832}}}, "structure": {"cell": {"a": 5.656, "c": 6.336}, "sites": [["Ag", "1a", 0, 0, 0], ["Cr", "1b", 0, 0, 0.5], ["Mo", "2d", "1/3", "2/3", 0.2264], ["O", "2d", "1/3", "2/3", 0.9555], ["O", "6i", 0.1604, 0.8396, 0.3151]], "relaxed_in": "r²SCAN+U (U = 1 eV on Cr and 2.7 eV on Mo)", "starting_structure": "a calculated one from the Alexandria database"}, "ground_state": {"method": "r²SCAN+U", "program": "dft", "energy_above_hull_meV_per_atom": 27, "magnetic_order": "antiferromagnetic"}, "notes_on_the_results": {"notes": ["By Löwdin's projections, O1's p orbital along the axis of Vzz holds 1.52 electrons, and the two across it 1.60 each on average; O2's p orbital along the axis of Vzz holds 1.54 electrons, and the two across it 1.68 each on average. These counts move charge from anions to cations, so they compare only between sites with like neighbours, and to about 0.03 electron. In our tests an imbalance of under 0.2 electron followed the gradient poorly."]}, "run_times": {"this_property": ["r²SCAN+U single point with electric field gradients (24 atoms, 144 k-points, spin-polarised): 47 s on 16 vCPUs (AMD EPYC).", "r²SCAN+U single point (24 atoms, 144 k-points, spin-polarised): 55 s on 16 vCPUs (AMD EPYC).", "Together these used 27 vCPU-minutes."]}}